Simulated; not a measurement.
{"formula": "Pb5O4(SO4)", "space_group": "P2_1/c", "property": "point defect", "of": {"defect": "interstitial Cu"}, "method": {"name": "HSE06 supercell at one k-point, with the atoms held where r²SCAN left them after a search in PBEsol, and corrected for its size", "program": "VASP 6.6.1, with our DFT code for the band gap and the permittivities, and pydefect 0.10.1 for the correction"}, "notes": ["Charges from +3 to −1 were calculated, in a supercell of 112 atoms whose images lie 13.6 Å apart. There, at one mean-value k-point, away from Γ, VASP relaxed twelve defect structures with PBEsol, and then, with r²SCAN, the best at each charge that the defect held. A relaxation stops, often at its first step in the second functional, once it is predicted to gain under 4 meV more in the first or 8 meV in the second, and that gain is counted. One that runs out of steps may have up to 50 meV left. The size correction (after Kumagai and Oba) uses a static permittivity of 14 to 22 by axis.", "Each charge's spin was chosen at a k-point that splits degenerate levels, and in PBEsol unless another came close there, so a higher one may be the true one. Only its likeliest places were calculated, so a lower one may have been missed. Only the nearest neighbours are listed, so longer bonds may be left out.", "The remaining notes are on the crystal's structure and ground state.", "The gap in r²SCAN is typically 20 to 30% too narrow, by our tests.", "With spin–orbit coupling a gap in r²SCAN is usually too narrow, so it needn't be nearer the real one than the gap without."], "caution": "Some of these results are doubtful; see the notes after them.", "values": {"host_band_gap_eV": 3.45, "stable_charges": null, "transition_levels": [{"charges": "+3/+2", "above_valence_band_eV": null, "below_conduction_band_eV": null}, {"charges": "+2/+1", "above_valence_band_eV": 0.83, "below_conduction_band_eV": 2.61}, {"charges": "+1/0", "above_valence_band_eV": 2.87, "below_conduction_band_eV": 0.57}, {"charges": "0/-1", "above_valence_band_eV": 2.9, "below_conduction_band_eV": 0.55}]}, "structure": {"cell": {"a": 7.324, "b": 11.988, "c": 11.62, "beta": 91.23}, "sites": [["Pb", "4e", 0.1039, 0.2382, 0.3824], ["Pb", "4e", 0.1226, 0.5901, 0.8925], ["Pb", "4e", 0.1363, 0.5856, 0.3804], ["Pb", "4e", 0.3764, 0.7484, 0.6184], ["Pb", "4e", 0.3772, 0.0618, 0.6156], ["S", "4e", 0.3579, 0.0988, 0.1527], ["O", "4e", 0.1331, 0.7325, 0.4929], ["O", "4e", 0.1319, 0.0841, 0.4902], ["O", "4e", 0.1422, 0.668, 0.2107], ["O", "4e", 0.2025, 0.1757, 0.1259], ["O", "4e", 0.3244, -0.0104, 0.0993], ["O", "4e", 0.3741, 0.0863, 0.2808], ["O", "4e", 0.3904, 0.5946, 0.005], ["O", "4e", 0.4709, 0.6514, 0.3887]], "relaxed_in": "r²SCAN", "starting_structure": "a measured one from the Crystallography Open Database"}, "ground_state": {"method": "r²SCAN", "program": "our DFT code", "energy_above_hull_meV_per_atom": 0, "magnetic_order": "none"}, "notes_on_the_results": {"notes": ["VASP then ran HSE06 on six of the defect's structures and on the perfect cell, with the atoms held. Those are the states that were stable in r²SCAN or might become so, with any other spin that lay lowest in PBEsol but that neither of the two could hold, and the hybrid hasn't tested any other charge. The valence-band top is the perfect cell's highest level, moved by r²SCAN's step from its k-point to the true top, and the gap of 3.4 eV is HSE06's by our DFT code. These values leave out spin–orbit coupling, which narrows the ground state's gap by 0.13 eV.", "The study in r²SCAN has these doubts. At a charge of 0 the electron is loosely trapped. In our tests such ones came out up to 1.1 eV deeper than in HSE06, so that charge's energy and levels aren't settled. At a charge of +3, but for the move of the valence-band top to HSE06's, holes are bound hardly more deeply than in the perfect crystal, if at all, and may lie on the host. So that charge isn't counted. That charge may be the lowest in mid-gap, so the energy there isn't settled. Whether a charge more positive than +2 is stable isn't known, since that turns on an energy that this method can't give. The hybrid ran only on its structures, so a level beside a charge of +3 isn't settled here either.", "As the Fermi level rises through the gap, the defect's charge seems to go from +3 to +2, then +1, then 0, then −1. (+3/+2) isn't settled, and came out 0.01 eV above the valence-band top and 3.43 eV below the conduction-band bottom. (+2/+1) lies 0.83 eV above the valence-band top and 2.61 eV below the conduction-band bottom. (+1/0) lies 2.87 eV above the valence-band top and 0.57 eV below the conduction-band bottom. (0/−1) lies 2.90 eV above the valence-band top and 0.55 eV below the conduction-band bottom.", "Counting from the valence-band top, the study from r²SCAN's energies, in the same gap, has (+3/+2) at 0.13 eV; (+2/+1) at 0.81 eV; (+1/0) at 2.69 eV; (0/−1) unsettled at 3.06 eV. That study's energy at a charge of 0 isn't plain r²SCAN's, whose self-interaction tends to spread a carrier. The trapped electron's energy is taken from its orbital, as calculated in the same structure without that carrier. Not all of that study's levels are settled.", "At a charge of +1, it has 2 O at 1.83 to 1.86 Å, and one O atom has moved 1.1 Å away from it. At a charge of 0, with one unpaired electron and 45% of the atoms' spin on one Cu and one Pb, it has 1 O at 2.08 Å. At a charge of +2, with one unpaired electron and 67% of the atoms' spin on one Cu, it has 4 O at 1.92 to 2.08 Å, and one Pb atom has moved 1.0 Å away from it. At a charge of −1, it has 4 Pb at 2.63 to 2.97 Å and 1 O at 2.88 Å. At a charge of +3, with two unpaired electrons and 35% of the atoms' spin on one Cu, it has 4 O at 1.92 to 2.07 Å, and one O atom has moved 1.0 Å off its site.", "With self-interaction taken out, the study in r²SCAN traps an electron 0.76 eV from the conduction-band bottom, at a charge of 0. Methods can differ by half an eV or more on such a carrier, even on one structure.", "Where Cu has a partly filled d or f shell, its levels are less sure, since its structures and spins come from semilocal functionals, and a hybrid too can misplace such a shell. That near the valence-band top, and at so high a charge, (+3/+2) may not lie in the gap at all, given the error of the correction for the cell's size.", "The charge 0 is stable by only 0.01 eV, which is within this method's error, so it may not be stable at all. In such a compound of Pb, HSE06's gap may be too wide as well as too narrow, and the levels' depths err with it.", "The remaining notes are on the crystal's structure and ground state.", "The ground state's band edges weren't searched for again with spin–orbit coupling, so its gap with that may be too wide."], "on_the_method": {"known_error": "This sort of defect wasn't checked systematically, but donors' levels deeper than 0.1 eV were 0.3 eV from measured ones on average, and anion vacancies' 0.5 eV."}}, "run_times": {"this_property": ["Our DFT code, r²SCAN single point, 2 runs (56 atoms): 18 s (8 k-points) and 55 s (40 k-points) on 16 vCPUs (Intel Xeon).", "Our DFT code, HSE06 single point with band energies (56 atoms, 6 k-points, bands at 1 k-point): 5.1 min on 32 vCPUs (Intel Xeon).", "Our DFT code, r²SCAN single point with band energies (56 atoms, 24 k-points, bands at 4 k-points): 36 s on 16 vCPUs (Intel Xeon).", "Our DFT code, r²SCAN DFPT Γ-point phonons, permittivity and Born charges with their ground state (56 atoms, 16 k-points, further k-points of its own for the field's response): 11 min on 16 vCPUs (Intel Xeon).", "pydefect, finite-size charge corrections, 28 runs: 2 to 3 s each on 4 vCPUs, summing to 76 s.", "Its runs, timed or not, include those on the perfect crystal, and the semilocal search for the defect's structures."]}}